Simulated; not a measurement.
{"formula": "Ba2CaCu2MoO8", "space_group": "P4/mmm", "property": "a calculation that gave no result", "of": {"calculation": "magnetocrystalline anisotropy", "settings": {"functional": "r2SCAN", "self-consistent": false}}, "method": {"name": "magnetocrystalline anisotropy, for the crystal as relaxed in r²SCAN+U (U = 3 eV on Cu and 2.7 eV on Mo)", "program": "dft"}, "notes": ["The remaining notes are on the crystal's structure and ground state.", "r²SCAN+U can choose the wrong magnetic order, or give one to a crystal that really has none."], "caution": "The crystal's structure or ground state is in some doubt; see the notes after the results.", "structure": {"cell": {"a": 3.892, "c": 12.158}, "sites": [["Ba", "2g", 0, 0, 0.287], ["Ca", "1a", 0, 0, 0], ["Cu", "2h", 0.5, 0.5, 0.1248], ["Mo", "1d", 0.5, 0.5, 0.5], ["O", "2e", 0, 0.5, 0.5], ["O", "2h", 0.5, 0.5, 0.3467], ["O", "4i", 0, 0.5, 0.1273]], "relaxed_in": "r²SCAN+U (U = 3 eV on Cu and 2.7 eV on Mo)", "starting_structure": "a calculated one from the Materials Project"}, "ground_state": {"method": "r²SCAN+U", "program": "dft", "energy_above_hull_meV_per_atom": 90, "magnetic_order": "ferrimagnetic", "kind_of_order_is_decided_in_this_method": false}, "notes_on_the_results": {"notes": ["The anisotropy is not settled, since the spins' response to spin–orbit coupling could not be solved.", "The remaining notes are on the crystal's structure and ground state.", "The crystal comes out as a metal with its U, which suits insulators: a U favours moments, and an order of charges or orbitals that would open a gap can be missed."]}, "run_times": {"this_calculation": ["r²SCAN single point with force-theorem magnetic anisotropy, stopped by an error (28 atoms, 147 k-points, spin-polarised): 88 s on 16 vCPUs (AMD EPYC)."]}}